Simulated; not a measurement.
{"material": "amorphous SiO₂/largely crystalline HfO₂ with an oxide layer of 50% Mg and 50% Th", "family": "dipole layers between amorphous silica and largely crystalline hafnia", "design": {"dopant": "Th", "codopant": "Mg", "share": 50}, "added_cations_1e14_per_cm2": {"Mg": 3.63, "Th": 3.63}, "method": "Learned potentials made this structure. NEP89 quenched the two films, and PET-MAD relaxed them, and then, with every mass set to 25 u, melted the middle of the stack at 5000 K, held it at 3200 K for 4.5 ps, cooled it to 1400 K in 9 ps and then to 100 K, and relaxed it. r²SCAN at 500 eV (PAW, Γ point, dipole correction) then relaxed it for up to 12 steps, towards 0.12 eV/Å. Atoms tagged 0 stayed where the potentials put them, and those tagged 2 moved as one body. The undoped stacks' and crystalline oxides' values were calculated beforehand in the DFT code, with the same PAW files. A threshold shift is the vacuum step of a blank, which is the same stack with a layer of HfO₂, less this stack's.", "check_against_measurements": "This method missed its check: for six elements, differences between mean shifts were 0.32 V off, where 0.25 was allowed and predicting no change gives 0.44. That supports a large change's direction, and not its size. The other quantities are unchecked. No measured shift was compared for Th.", "limits": "There is no silicon channel, gate metal or fixed charge, and the layer was put at the interface by hand. The potentials have no explicit long-range electrostatics. PET-MAD's energies favour large dipoles more than r²SCAN's do, so it probably exaggerates differences between layers. The slab's free faces can set its gap. The melt's height is fixed by an assumed volume for each oxide, which the added thickness mostly repeats.", "note": "This is one small glass. Its step scatters from glass to glass by 0.6 to 1.2 V, depending on the layer, so only the mean of many is a prediction. A state's shares are as the DFT code divides it among the atoms, and another division would give other shares.", "zero_of_the_shifts": "The blank only adds HfO₂ to HfO₂, which should shift nothing, yet its vacuum step lies 0.26 ± 0.05 V from that of the stack with no layer, for an unknown cause. So the zero of these shifts is unsure by about that much, and those from the blank were mostly more negative than the measured ones.", "threshold_shift_of_all_cells_V": {"mean": -0.279, "standard_error": 0.066, "cells": 128, "mean_from_the_stack_with_no_layer": -0.014}, "r2SCAN": {"vacuum_step_hafnia_less_silica_eV": -1.862, "slab_gap_eV": 3.763, "highest_filled_state_shares": {"O": 0.95, "Si": 0.04, "Hf": 0.0, "Th": 0.0, "Mg": 0.01}, "lowest_empty_state_shares": {"O": 0.42, "Si": 0.0, "Hf": 0.54, "Th": 0.02, "Mg": 0.01}, "threshold_shift_V": 0.021, "largest_force_left_eV_per_angstrom": 0.097, "dopants": {"Mg": {"effective_coordination_number": 3.85, "oxygen_bond_angstrom": 2.019, "share_of_its_oxygens_on_Si": 0.64, "share_of_its_oxygens_on_Hf": 0.64}, "Th": {"effective_coordination_number": 5.03, "oxygen_bond_angstrom": 2.323, "share_of_its_oxygens_on_Si": 0.55, "share_of_its_oxygens_on_Hf": 0.65}}, "Si_O_Si_bridges": 37, "oxygens_on_one_Si": 22, "O_O_bonds": 0}, "structure_from_the_learned_potentials": {"cell_angstrom": [10.5, 10.5, 29.0], "elements": "O Si O Si O O Si Si O Si O Si O O O O Si O O O O Si Si O O O Si O O O O O Si O O O O Si O O O O Si O O Si Si Si O O O Si O O Si O O O O O O Si Si O O O O O Si Si Si Si O Hf O O Hf O O O Hf Hf O O O Hf O Hf O Hf O O Hf O O O O Hf O O O O O Hf Hf O O Hf Hf O O Hf Hf O Hf O O Hf O O O O O O O O Hf O Hf O Hf O O O O O O Hf O O O Hf Hf Hf Th O Mg Th O O Mg Mg O Th O O O Th O O O Mg O O", "tags": "00111000011111000101011110011001010101110110101111110011011000000000001111222222211212111121222212111111212122222222212111122221112212121111211111111111111111111111", "positions_angstrom": [[10.264, 2.8, 5.514], [2.263, 7.018, 7.059], [4.382, 9.814, 10.542], [8.621, 0.466, 16.74], [3.927, 7.251, 10.876], [3.798, 2.827, 8.304], [10.419, 5.594, 7.554], [8.931, 3.667, 6.023], [3.517, 6.931, 6.056], [4.215, 8.682, 11.649], [5.418, 1.713, 10.041], [4.1, 2.655, 9.879], [6.833, 5.66, 12.57], [3.261, 1.208, 16.263], [2.628, 7.058, 8.639], [5.298, 7.05, 7.879], [6.586, 6.3, 8.472], [7.959, 9.673, 16.107], [7.691, 7.498, 8.537], [8.738, 6.853, 10.815], [1.378, 5.684, 6.875], [1.67, 1.702, 11.183], [4.912, 1.084, 16.184], [9.023, 2.349, 9.925], [0.802, 0.264, 11.133], [4.754, 1.205, 6.362], [3.985, 2.627, 6.699], [6.822, 10.32, 11.154], [2.774, 1.689, 10.077], [5.816, 10.239, 8.333], [1.142, 0.468, 6.144], [5.473, 8.41, 12.665], [9.658, 3.0, 8.584], [5.667, 0.653, 14.809], [2.437, 2.69, 6.151], [9.771, 5.164, 14.535], [10.167, 6.987, 8.331], [7.726, 5.64, 11.219], [0.39, 7.017, 16.284], [7.719, 1.258, 17.852], [7.506, 3.908, 5.237], [1.528, 8.386, 10.633], [5.722, 0.131, 9.986], [3.308, 9.922, 7.454], [0.618, 2.919, 11.147], [5.055, 7.336, 6.292], [0.603, 9.554, 10.012], [9.06, 7.594, 9.398], [6.566, 5.669, 10.009], [9.216, 2.334, 12.826], [9.569, 9.052, 9.886], [10.157, 6.704, 14.863], [1.452, 8.335, 6.55], [1.031, 9.946, 8.551], [2.38, 7.016, 10.233], [8.765, 4.413, 11.354], [5.306, 8.948, 6.068], [1.745, 5.808, 10.986], [3.08, 8.882, 12.82], [5.923, 6.235, 5.427], [10.247, 4.506, 8.736], [1.723, 9.815, 7.129], [6.281, 4.722, 5.998], [6.855, 5.044, 7.487], [4.933, 3.802, 6.07], [8.547, 2.899, 7.406], [9.44, 5.187, 6.333], [0.447, 2.175, 7.999], [0.943, 2.064, 6.43], [4.836, 10.209, 7.027], [2.242, 2.642, 13.867], [9.491, 2.97, 11.37], [0.425, 10.358, 20.157], [1.337, 1.023, 16.559], [0.531, 6.327, 23.7], [0.526, 8.769, 23.762], [9.28, 2.381, 23.339], [2.277, 6.376, 21.741], [4.026, 6.326, 23.698], [2.278, 1.128, 21.757], [2.277, 7.622, 23.33], [4.217, 7.703, 14.328], [1.202, 1.523, 14.564], [9.277, 9.101, 21.948], [4.114, 6.652, 16.258], [5.78, 2.381, 23.339], [2.235, 4.874, 18.046], [5.586, 6.297, 19.48], [8.014, 3.543, 15.292], [2.276, 0.404, 19.624], [5.774, 6.38, 21.74], [2.133, 9.686, 17.978], [0.53, 4.963, 22.223], [2.278, 3.846, 21.942], [7.528, 8.769, 23.763], [0.528, 3.525, 23.758], [0.538, 3.043, 16.496], [9.278, 7.624, 23.332], [5.527, 4.818, 18.154], [4.111, 10.383, 20.063], [7.022, 5.746, 16.235], [9.91, 0.051, 17.778], [5.127, 10.396, 17.369], [9.175, 0.843, 19.624], [4.028, 10.215, 22.239], [0.508, 5.068, 20.084], [9.28, 6.376, 21.744], [0.29, 8.558, 17.499], [7.529, 10.217, 22.242], [5.779, 3.851, 21.944], [7.529, 1.083, 23.716], [2.278, 2.378, 23.34], [0.528, 10.215, 22.24], [9.282, 3.847, 21.94], [7.531, 4.963, 22.221], [0.531, 1.082, 23.716], [4.026, 8.767, 23.76], [0.498, 3.728, 18.375], [4.029, 1.081, 23.715], [3.694, 5.995, 13.446], [5.961, 8.275, 15.204], [9.317, 1.325, 15.603], [9.458, 5.05, 17.972], [5.779, 9.105, 21.952], [7.532, 3.526, 23.754], [5.778, 1.132, 21.757], [5.777, 7.623, 23.33], [4.003, 5.215, 20.182], [9.888, 3.065, 14.627], [7.565, 10.339, 20.124], [4.028, 4.962, 22.223], [2.277, 9.101, 21.948], [7.507, 5.641, 19.906], [9.279, 1.128, 21.758], [9.435, 2.733, 19.181], [7.526, 6.328, 23.694], [1.697, 1.945, 18.545], [2.303, 6.198, 19.625], [8.907, 7.831, 18.098], [3.186, 8.882, 15.542], [4.027, 3.524, 23.756], [7.367, 7.704, 16.522], [4.101, 8.566, 17.28], [9.381, 6.37, 19.475], [0.906, 9.587, 13.555], [8.658, 7.358, 14.85], [4.785, 5.462, 11.772], [7.474, 3.765, 17.391], [0.735, 7.478, 19.174], [0.7, 7.25, 13.719], [7.736, 5.397, 14.393], [1.75, 5.632, 12.885], [5.413, 2.572, 16.732], [3.929, 4.488, 16.479], [6.014, 7.824, 18.121], [2.534, 1.71, 12.566], [9.281, 9.719, 13.233], [7.124, 9.944, 13.453], [1.198, 3.855, 13.63], [3.477, 3.258, 14.666], [3.67, 7.484, 18.971], [5.888, 0.112, 19.224], [4.199, 3.928, 10.803], [0.671, 9.724, 15.771]]}, "structure_after_r2SCAN": {"cell_angstrom": [10.5, 10.5, 29.0], "elements": "O Si O Si O O Si Si O Si O Si O O O O Si O O O O Si Si O O O Si O O O O O Si O O O O Si O O O O Si O O Si Si Si O O O Si O O Si O O O O O O Si Si O O O O O Si Si Si Si O Hf O O Hf O O O Hf Hf O O O Hf O Hf O Hf O O Hf O O O O Hf O O O O O Hf Hf O O Hf Hf O O Hf Hf O Hf O O Hf O O O O O O O O Hf O Hf O Hf O O O O O O Hf O O O Hf Hf Hf Th O Mg Th O O Mg Mg O Th O O O Th O O O Mg O O", "tags": "00111000011111000101011110011001010101110110101111110011011000000000001111222222211212111121222212111111212122222222212111122221112212121111211111111111111111111111", "positions_angstrom": [[10.264, 2.8, 5.514], [2.263, 7.018, 7.059], [4.316, 9.707, 10.464], [8.47, 0.187, 16.504], [3.846, 7.125, 10.855], [3.798, 2.827, 8.304], [10.419, 5.594, 7.554], [8.931, 3.667, 6.023], [3.517, 6.931, 6.056], [4.158, 8.576, 11.571], [5.313, 1.64, 10.092], [4.014, 2.589, 9.876], [6.788, 5.546, 12.526], [3.158, 0.996, 16.219], [2.628, 7.058, 8.639], [5.298, 7.05, 7.879], [6.586, 6.3, 8.472], [7.775, 9.339, 16.054], [7.691, 7.498, 8.537], [8.736, 6.771, 10.795], [1.378, 5.684, 6.875], [1.607, 1.608, 11.113], [4.798, 0.875, 16.106], [8.987, 2.286, 9.868], [0.731, 0.185, 11.099], [4.754, 1.205, 6.362], [3.985, 2.627, 6.699], [6.759, 10.237, 11.12], [2.673, 1.619, 9.97], [5.816, 10.239, 8.333], [1.142, 0.468, 6.144], [5.408, 8.286, 12.563], [9.658, 3.0, 8.584], [5.539, 0.443, 14.738], [2.437, 2.69, 6.151], [9.671, 4.845, 14.406], [10.167, 6.987, 8.331], [7.705, 5.567, 11.191], [0.374, 6.647, 16.193], [7.646, 1.06, 17.62], [7.506, 3.908, 5.237], [1.43, 8.29, 10.616], [5.66, 0.07, 9.975], [3.308, 9.922, 7.454], [0.566, 2.84, 11.137], [5.055, 7.336, 6.292], [0.554, 9.494, 9.97], [9.048, 7.554, 9.4], [6.547, 5.638, 9.989], [9.097, 2.128, 12.694], [9.518, 9.028, 9.855], [10.092, 6.358, 14.789], [1.452, 8.335, 6.55], [1.031, 9.946, 8.551], [2.307, 6.921, 10.211], [8.728, 4.324, 11.338], [5.306, 8.948, 6.068], [1.654, 5.701, 10.925], [3.004, 8.742, 12.734], [5.923, 6.235, 5.427], [10.247, 4.506, 8.736], [1.723, 9.815, 7.129], [6.281, 4.722, 5.998], [6.855, 5.044, 7.487], [4.933, 3.802, 6.07], [8.547, 2.899, 7.406], [9.44, 5.187, 6.333], [0.447, 2.175, 7.999], [0.943, 2.064, 6.43], [4.836, 10.209, 7.027], [2.184, 2.362, 13.808], [9.432, 2.872, 11.316], [0.209, 10.01, 19.951], [1.266, 0.623, 16.412], [0.325, 5.972, 23.496], [0.32, 8.413, 23.558], [9.075, 2.026, 23.135], [2.071, 6.021, 21.537], [3.821, 5.97, 23.494], [2.072, 0.773, 21.553], [2.071, 7.267, 23.126], [4.123, 7.592, 14.239], [1.154, 1.181, 14.427], [9.071, 8.746, 21.744], [3.935, 6.589, 16.154], [5.574, 2.025, 23.135], [2.085, 4.54, 17.799], [5.374, 6.028, 19.326], [7.936, 3.286, 15.261], [2.061, 0.08, 19.474], [5.569, 6.025, 21.537], [1.95, 9.372, 17.82], [0.324, 4.608, 22.019], [2.072, 3.491, 21.738], [7.323, 8.414, 23.56], [0.322, 3.17, 23.554], [0.233, 2.522, 16.386], [9.072, 7.269, 23.128], [5.32, 4.574, 18.014], [3.89, 9.996, 19.884], [6.644, 5.426, 16.011], [9.773, -0.199, 17.537], [5.017, 10.192, 17.292], [9.0, 0.55, 19.392], [3.822, 9.86, 22.036], [0.342, 4.714, 19.887], [9.075, 6.021, 21.541], [0.094, 8.223, 17.329], [7.323, 9.861, 22.038], [5.574, 3.496, 21.74], [7.324, 0.728, 23.512], [2.073, 2.023, 23.136], [0.322, 9.86, 22.036], [9.076, 3.491, 21.736], [7.326, 4.608, 22.017], [0.326, 0.726, 23.512], [3.82, 8.412, 23.556], [0.367, 3.377, 18.186], [3.824, 0.726, 23.511], [3.639, 5.786, 13.47], [5.908, 8.04, 14.998], [8.971, 0.899, 15.169], [9.32, 4.722, 17.756], [5.573, 8.75, 21.748], [7.326, 3.17, 23.55], [5.573, 0.777, 21.553], [5.572, 7.268, 23.126], [3.803, 4.876, 20.005], [9.749, 2.748, 14.525], [7.385, 10.049, 19.918], [3.822, 4.607, 22.019], [2.071, 8.746, 21.745], [7.325, 5.287, 19.683], [9.073, 0.772, 21.555], [9.31, 2.447, 19.097], [7.32, 5.973, 23.49], [1.539, 1.625, 18.419], [2.126, 5.841, 19.394], [8.736, 7.483, 17.926], [3.137, 8.83, 15.44], [3.822, 3.169, 23.552], [7.162, 7.389, 16.388], [3.904, 8.399, 17.223], [9.217, 6.017, 19.271], [0.753, 9.267, 13.382], [8.602, 7.008, 14.907], [4.758, 5.36, 11.759], [7.293, 3.495, 17.317], [0.551, 7.146, 19.008], [0.607, 6.928, 13.634], [7.637, 5.118, 14.316], [1.704, 5.346, 12.801], [5.308, 2.366, 16.62], [3.916, 4.392, 16.198], [5.841, 7.574, 18.005], [2.527, 1.575, 12.446], [9.164, 9.313, 13.041], [7.069, 9.818, 13.398], [1.139, 3.587, 13.661], [3.453, 2.948, 14.566], [3.493, 7.171, 18.854], [5.664, -0.148, 19.164], [4.084, 3.842, 10.832], [0.508, 9.37, 15.608]]}, "run_times": ["melt and quench of 2 cells with the learned potential PET-MAD, 64 runs (164 atoms): 2,047 to 6,307 s each on 4 vCPUs (AMD EPYC, Intel Xeon).", "r²SCAN relaxation, 128 runs (164 atoms): 174 to 1,179 s each on 16 vCPUs (AMD EPYC, Intel Xeon).", "HSE06 single point, 4 runs (164 atoms): 700 to 747 s each on 16 vCPUs (AMD EPYC)."]}